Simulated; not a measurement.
{"material": "amorphous La₀.₅Ta₀.₅O₁.₂₂N₀.₅₂ on 4H-SiC", "family": "amorphous insulators on GaN and silicon carbide", "design": {"channel": "4H-SiC", "host": "Ta", "guest": "La", "share": 0.5, "nitrogen": 0.3}, "what": "one periodic stack of amorphous La₀.₅Ta₀.₅O₁.₂₂N₀.₅₂ and 4H-SiC(0001), with two interfaces", "formula": "La16Ta16C120H24N20O46Si120", "method": "Quenched from the melt with the learned potential PET-MAD, and partly relaxed in r²SCAN with the channel's inner planes held. The barriers use this stack's line-up, HSE06 edges for the channel, and dielectric-dependent PBE0 edges for the vibrating glass. The channel is two mirrored halves, whose backs are capped with hydrogen and face each other across a gap.", "check_against_measurements": {"summary": "Barriers for holes were compared with 18 photoemission values from three groups, mostly of simple oxides on GaN. A change of insulator within one group's values was 0.63 eV off, against 1.03 eV for predicting no change, but among the metal oxides alone it was hardly better than predicting no change. Barriers for electrons failed the same check (1.6 eV off, no better than no change), and oxynitrides, the interface's own dipole and the other properties are unchecked.", "properties": {"barrier for holes": {"bar": "missed, with an error in a change of 0.63 eV, where 0.5 was allowed and predicting no change gives 1.03", "least_change_taken_as_resolved": "0.65 eV"}}, "failed": {"barrier for electrons": "an error in a change of 1.63 eV, against a bar of 0.50 and 1.60 for predicting no change"}}, "known_limit": "Against 12 measured cases on GaN and SiC, ten of this method's conduction edges were within about 0.8 eV, as often high as low. MgO's was about 3 eV too low, and that of an oxide of Al and Ti 1.5 eV too high. So a change in the barrier for electrons between insulators was no better than predicting none.", "caveats": ["By our own rule, a cell is partly crystallised if its cations' strongest Bragg peak is over half a perfect crystal's. Glassy ones have 0.15 to 0.4 of it, and some lie between.", "The hybrid's gaps of these glasses can miss those of real films by about 2 eV either way. Silica's is 9.9 eV against a measured 8.9 (Afanas'ev and Stesmans, 2000), and MgO's barriers on GaN are 2.3 eV for holes and 0.1 for electrons, against a measured 1.2 and 2.8 (Supardan and colleagues, 2019)."], "quench_ps": 13.8, "partly_crystallised": false, "strongest_bragg_peak_of_the_cations": 0.308, "barriers_ev": {"electrons": 0.33, "holes": 0.786}, "r2scan_gap_at_one_k_point_ev": 1.248, "largest_force_left_ev_angstrom": 0.126, "structure_from_learned_potential": {"lattice_angstrom": [[9.228, 5.328, 0.0], [-9.228, 5.328, 0.0], [0.0, 0.0, 44.839]], "sites_fractional": [["Si", 0.0063, 0.5045, 0.6129], ["Si", 0.1742, 0.8341, 0.6129], ["Si", 0.9955, 0.9981, 0.6068], ["Si", 0.166, 0.3325, 0.6096], ["Si", 0.3365, 0.6622, 0.6098], ["Si", 0.3316, 0.1644, 0.611], ["Si", 0.5023, 0.4998, 0.6098], ["Si", 0.6654, 0.8314, 0.6111], ["Si", 0.5018, 0.0019, 0.61], ["Si", 0.669, 0.3376, 0.6139], ["Si", 0.8344, 0.6683, 0.6125], ["Si", 0.8275, 0.1626, 0.6126], ["C", 0.1697, 0.6667, 0.5972], ["C", 0.3345, 0.0005, 0.5971], ["C", 0.1657, 0.1657, 0.596], ["C", 0.3345, 0.4964, 0.5957], ["C", 0.5005, 0.833, 0.5969], ["C", 0.5006, 0.3317, 0.5979], ["C", 0.6681, 0.6669, 0.5968], ["C", 0.8289, 0.9993, 0.5961], ["C", 0.6677, 0.1706, 0.5976], ["C", 0.8371, 0.5021, 0.5989], ["C", 0.0034, 0.8323, 0.5979], ["C", 0.9969, 0.3322, 0.5986], ["Si", 0.1667, 0.6666, 0.5552], ["Si", 0.3333, 0.9999, 0.555], ["Si", 0.167, 0.1669, 0.5543], ["Si", 0.3335, 0.4993, 0.5543], ["Si", 0.5001, 0.8332, 0.5549], ["Si", 0.5004, 0.3327, 0.5553], ["Si", 0.6671, 0.6668, 0.5549], ["Si", 0.8318, 0.0001, 0.5545], ["Si", 0.6672, 0.1681, 0.5554], ["Si", 0.8341, 0.5003, 0.556], ["Si", 0.0007, 0.8322, 0.5552], ["Si", 0.9988, 0.3332, 0.5556], ["C", 0.1667, 0.5, 0.5411], ["C", 0.3333, 0.8333, 0.5411], ["C", 0.1667, 1.0, 0.5411], ["C", 0.3333, 0.3333, 0.5411], ["C", 0.5, 0.6667, 0.5411], ["C", 0.5, 0.1667, 0.5411], ["C", 0.6667, 0.5, 0.5411], ["C", 0.8333, 0.8333, 0.5411], ["C", 0.6667, 1.0, 0.5411], ["C", 0.8333, 0.3333, 0.5411], ["C", 0.0, 0.6667, 0.5411], ["C", 0.0, 0.1667, 0.5411], ["Si", 0.1667, 0.5, 0.4989], ["Si", 0.3333, 0.8333, 0.4989], ["Si", 0.1667, 1.0, 0.4989], ["Si", 0.3333, 0.3333, 0.4989], ["Si", 0.5, 0.6667, 0.4989], ["Si", 0.5, 0.1667, 0.4989], ["Si", 0.6667, 0.5, 0.4989], ["Si", 0.8333, 0.8333, 0.4989], ["Si", 0.6667, 1.0, 0.4989], ["Si", 0.8333, 0.3333, 0.4989], ["Si", 0.0, 0.6667, 0.4989], ["Si", 0.0, 0.1667, 0.4989], ["C", 0.1667, 0.6667, 0.4848], ["C", 0.3333, 0.0, 0.4848], ["C", 0.1667, 0.1667, 0.4848], ["C", 0.3333, 0.5, 0.4848], ["C", 0.5, 0.8333, 0.4848], ["C", 0.5, 0.3333, 0.4848], ["C", 0.6667, 0.6667, 0.4848], ["C", 0.8333, 0.0, 0.4848], ["C", 0.6667, 0.1667, 0.4848], ["C", 0.8333, 0.5, 0.4848], ["C", 0.0, 0.8333, 0.4848], ["C", 0.0, 0.3333, 0.4848], ["Si", 0.1667, 0.6667, 0.4427], ["Si", 0.3333, 0.0, 0.4427], ["Si", 0.1667, 0.1667, 0.4427], ["Si", 0.3333, 0.5, 0.4427], ["Si", 0.5, 0.8333, 0.4427], ["Si", 0.5, 0.3333, 0.4427], ["Si", 0.6667, 0.6667, 0.4427], ["Si", 0.8333, 0.0, 0.4427], ["Si", 0.6667, 0.1667, 0.4427], ["Si", 0.8333, 0.5, 0.4427], ["Si", 0.0, 0.8333, 0.4427], ["Si", 0.0, 0.3333, 0.4427], ["C", 1.0, 0.5, 0.4288], ["C", 0.1667, 0.8333, 0.4288], ["C", 0.0, 0.0, 0.4288], ["C", 0.1667, 0.3333, 0.4288], ["C", 0.3333, 0.6667, 0.4288], ["C", 0.3333, 0.1667, 0.4288], ["C", 0.5, 0.5, 0.4288], ["C", 0.6667, 0.8333, 0.4288], ["C", 0.5, 1.0, 0.4288], ["C", 0.6667, 0.3333, 0.4288], ["C", 0.8333, 0.6667, 0.4288], ["C", 0.8333, 0.1667, 0.4288], ["Si", 1.0, 0.5, 0.3866], ["Si", 0.1667, 0.8333, 0.3866], ["Si", 0.0, 0.0, 0.3866], ["Si", 0.1667, 0.3333, 0.3866], ["Si", 0.3333, 0.6667, 0.3866], ["Si", 0.3333, 0.1667, 0.3866], ["Si", 0.5, 0.5, 0.3866], ["Si", 0.6667, 0.8333, 0.3866], ["Si", 0.5, 1.0, 0.3866], ["Si", 0.6667, 0.3333, 0.3866], ["Si", 0.8333, 0.6667, 0.3866], ["Si", 0.8333, 0.1667, 0.3866], ["C", 0.1667, 0.6667, 0.3725], ["C", 0.3333, 0.0, 0.3725], ["C", 0.1667, 0.1667, 0.3725], ["C", 0.3333, 0.5, 0.3725], ["C", 0.5, 0.8333, 0.3725], ["C", 0.5, 0.3333, 0.3725], ["C", 0.6667, 0.6667, 0.3725], ["C", 0.8333, 0.0, 0.3725], ["C", 0.6667, 0.1667, 0.3725], ["C", 0.8333, 0.5, 0.3725], ["C", 0.0, 0.8333, 0.3725], ["C", 0.0, 0.3333, 0.3725], ["H", 0.1667, 0.6667, 0.3486], ["H", 0.3333, 0.0, 0.3486], ["H", 0.1667, 0.1667, 0.3486], ["H", 0.3333, 0.5, 0.3486], ["H", 0.5, 0.8333, 0.3486], ["H", 0.5, 0.3333, 0.3486], ["H", 0.6667, 0.6667, 0.3486], ["H", 0.8333, 0.0, 0.3486], ["H", 0.6667, 0.1667, 0.3486], ["H", 0.8333, 0.5, 0.3486], ["H", 0.0, 0.8333, 0.3486], ["H", 0.0, 0.3333, 0.3486], ["Si", 0.9921, 0.4979, 0.0016], ["Si", 0.1678, 0.8301, 0.9994], ["Si", 0.0019, 0.9996, 0.0007], ["Si", 0.1672, 0.3338, 0.0], ["Si", 0.3262, 0.6597, 0.0], ["Si", 0.3345, 0.1642, 0.0047], ["Si", 0.4997, 0.4994, 0.9991], ["Si", 0.6617, 0.83, 0.9974], ["Si", 0.5019, 0.0032, 0.9992], ["Si", 0.6652, 0.3357, 0.9995], ["Si", 0.8397, 0.6724, 0.0001], ["Si", 0.8352, 0.1636, 0.999], ["C", 0.1633, 0.6633, 0.0147], ["C", 0.3345, 0.9969, 0.0146], ["C", 0.1662, 0.1672, 0.0146], ["C", 0.3337, 0.4983, 0.0142], ["C", 0.4967, 0.8316, 0.0127], ["C", 0.5006, 0.3348, 0.015], ["C", 0.6669, 0.667, 0.0127], ["C", 0.8315, 0.9965, 0.0133], ["C", 0.6697, 0.1689, 0.0131], ["C", 0.8286, 0.5013, 0.015], ["C", 0.0044, 0.8358, 0.0148], ["C", 0.9993, 0.3314, 0.0138], ["Si", 0.1662, 0.6664, 0.0563], ["Si", 0.3336, 0.9993, 0.0565], ["Si", 0.1667, 0.1668, 0.0567], ["Si", 0.3335, 0.4998, 0.0561], ["Si", 0.4996, 0.8331, 0.0554], ["Si", 0.5002, 0.3337, 0.0566], ["Si", 0.6666, 0.6669, 0.0554], ["Si", 0.8325, 0.9989, 0.0557], ["Si", 0.6676, 0.1672, 0.0556], ["Si", 0.8321, 0.5003, 0.0564], ["Si", 0.0006, 0.8336, 0.0563], ["Si", 0.9998, 0.3327, 0.056], ["C", 0.1667, 0.5, 0.0701], ["C", 0.3333, 0.8333, 0.0701], ["C", 0.1667, 1.0, 0.0701], ["C", 0.3333, 0.3333, 0.0701], ["C", 0.5, 0.6667, 0.0701], ["C", 0.5, 0.1667, 0.0701], ["C", 0.6667, 0.5, 0.0701], ["C", 0.8333, 0.8333, 0.0701], ["C", 0.6667, 1.0, 0.0701], ["C", 0.8333, 0.3333, 0.0701], ["C", 0.0, 0.6667, 0.0701], ["C", 0.0, 0.1667, 0.0701], ["Si", 0.1667, 0.5, 0.1123], ["Si", 0.3333, 0.8333, 0.1123], ["Si", 0.1667, 1.0, 0.1123], ["Si", 0.3333, 0.3333, 0.1123], ["Si", 0.5, 0.6667, 0.1123], ["Si", 0.5, 0.1667, 0.1123], ["Si", 0.6667, 0.5, 0.1123], ["Si", 0.8333, 0.8333, 0.1123], ["Si", 0.6667, 1.0, 0.1123], ["Si", 0.8333, 0.3333, 0.1123], ["Si", 0.0, 0.6667, 0.1123], ["Si", 0.0, 0.1667, 0.1123], ["C", 0.1667, 0.6667, 0.1264], ["C", 0.3333, 0.0, 0.1264], ["C", 0.1667, 0.1667, 0.1264], ["C", 0.3333, 0.5, 0.1264], ["C", 0.5, 0.8333, 0.1264], ["C", 0.5, 0.3333, 0.1264], ["C", 0.6667, 0.6667, 0.1264], ["C", 0.8333, 0.0, 0.1264], ["C", 0.6667, 0.1667, 0.1264], ["C", 0.8333, 0.5, 0.1264], ["C", 0.0, 0.8333, 0.1264], ["C", 0.0, 0.3333, 0.1264], ["Si", 0.1667, 0.6667, 0.1685], ["Si", 0.3333, 0.0, 0.1685], ["Si", 0.1667, 0.1667, 0.1685], ["Si", 0.3333, 0.5, 0.1685], ["Si", 0.5, 0.8333, 0.1685], ["Si", 0.5, 0.3333, 0.1685], ["Si", 0.6667, 0.6667, 0.1685], ["Si", 0.8333, 0.0, 0.1685], ["Si", 0.6667, 0.1667, 0.1685], ["Si", 0.8333, 0.5, 0.1685], ["Si", 0.0, 0.8333, 0.1685], ["Si", 0.0, 0.3333, 0.1685], ["C", 1.0, 0.5, 0.1824], ["C", 0.1667, 0.8333, 0.1824], ["C", 0.0, 0.0, 0.1824], ["C", 0.1667, 0.3333, 0.1824], ["C", 0.3333, 0.6667, 0.1824], ["C", 0.3333, 0.1667, 0.1824], ["C", 0.5, 0.5, 0.1824], ["C", 0.6667, 0.8333, 0.1824], ["C", 0.5, 1.0, 0.1824], ["C", 0.6667, 0.3333, 0.1824], ["C", 0.8333, 0.6667, 0.1824], ["C", 0.8333, 0.1667, 0.1824], ["Si", 1.0, 0.5, 0.2246], ["Si", 0.1667, 0.8333, 0.2246], ["Si", 0.0, 0.0, 0.2246], ["Si", 0.1667, 0.3333, 0.2246], ["Si", 0.3333, 0.6667, 0.2246], ["Si", 0.3333, 0.1667, 0.2246], ["Si", 0.5, 0.5, 0.2246], ["Si", 0.6667, 0.8333, 0.2246], ["Si", 0.5, 1.0, 0.2246], ["Si", 0.6667, 0.3333, 0.2246], ["Si", 0.8333, 0.6667, 0.2246], ["Si", 0.8333, 0.1667, 0.2246], ["C", 0.1667, 0.6667, 0.2387], ["C", 0.3333, 0.0, 0.2387], ["C", 0.1667, 0.1667, 0.2387], ["C", 0.3333, 0.5, 0.2387], ["C", 0.5, 0.8333, 0.2387], ["C", 0.5, 0.3333, 0.2387], ["C", 0.6667, 0.6667, 0.2387], ["C", 0.8333, 0.0, 0.2387], ["C", 0.6667, 0.1667, 0.2387], ["C", 0.8333, 0.5, 0.2387], ["C", 0.0, 0.8333, 0.2387], ["C", 0.0, 0.3333, 0.2387], ["H", 0.1667, 0.6667, 0.2625], ["H", 0.3333, 0.0, 0.2625], ["H", 0.1667, 0.1667, 0.2625], ["H", 0.3333, 0.5, 0.2625], ["H", 0.5, 0.8333, 0.2625], ["H", 0.5, 0.3333, 0.2625], ["H", 0.6667, 0.6667, 0.2625], ["H", 0.8333, 0.0, 0.2625], ["H", 0.6667, 0.1667, 0.2625], ["H", 0.8333, 0.5, 0.2625], ["H", 0.0, 0.8333, 0.2625], ["H", 0.0, 0.3333, 0.2625], ["Ta", 0.1488, 0.1467, 0.6669], ["O", 0.0636, 0.9093, 0.8594], ["La", 0.4176, 0.8188, 0.93], ["N", 0.0126, 0.007, 0.9616], ["O", 0.0298, 0.5192, 0.6504], ["O", 0.203, 0.0298, 0.914], ["La", 0.1087, 0.8117, 0.8166], ["O", 0.205, 0.6742, 0.9031], ["O", 0.4726, 0.3284, 0.9021], ["N", 0.7955, 0.9061, 0.8508], ["O", 0.5658, 0.7196, 0.8086], ["O", 0.0299, 0.7134, 0.7675], ["N", 0.7769, 0.046, 0.9039], ["O", 0.6497, 0.3377, 0.9634], ["O", 0.2049, 0.1783, 0.7533], ["Ta", 0.8338, 0.8454, 0.675], ["O", 0.6999, 0.5958, 0.876], ["N", 0.4052, 0.4753, 0.7682], ["O", 0.499, 0.2854, 0.7469], ["O", 0.7419, 0.3028, 0.784], ["Ta", 0.2131, 0.6822, 0.6722], ["O", 0.4955, 0.4849, 0.9628], ["N", 0.3084, 0.15, 0.6495], ["N", 0.6533, 0.8324, 0.9586], ["O", 0.7597, 0.4612, 0.7076], ["Ta", 0.7839, 0.8617, 0.8033], ["O", 0.3631, 0.8075, 0.7818], ["La", 0.7026, 0.5429, 0.9276], ["O", 0.2396, 0.235, 0.8572], ["N", 0.2785, 0.9362, 0.7398], ["La", 0.4618, 0.4837, 0.8594], ["N", 0.2814, 0.539, 0.8268], ["O", 0.4868, 0.4692, 0.7005], ["O", 0.3145, 0.0598, 0.8115], ["O", 0.8627, 0.693, 0.964], ["N", 0.0688, 0.3984, 0.8782], ["Ta", 0.8215, 0.2109, 0.8066], ["Ta", 0.056, 0.8826, 0.9382], ["Ta", 0.6223, 0.96, 0.6764], ["O", 0.0392, 0.973, 0.694], ["N", 0.8791, 0.8331, 0.9112], ["O", 0.4378, 0.6936, 0.8785], ["O", 0.9817, 0.0012, 0.6435], ["O", 0.3113, 0.8274, 0.847], ["N", 0.6714, 0.8401, 0.6496], ["O", 0.9921, 0.9842, 0.7964], ["O", 0.8077, 0.149, 0.6493], ["N", 0.8372, 0.427, 0.9052], ["La", 0.0001, 0.1467, 0.8668], ["O", 0.7772, 0.9712, 0.6997], ["N", 0.8237, 0.68, 0.6507], ["Ta", 0.8576, 0.7839, 0.8664], ["O", 0.7731, 0.7656, 0.7674], ["O", 0.4229, 0.8368, 0.6916], ["La", 0.6692, 0.5031, 0.7827], ["N", 0.1998, 0.8268, 0.6507], ["Ta", 0.8199, 0.9652, 0.9371], ["La", 0.0148, 0.9209, 0.745], ["O", 0.2013, 0.5627, 0.7631], ["La", 0.4681, 0.0638, 0.7744], ["Ta", 0.3677, 0.6224, 0.7903], ["La", 0.0926, 0.4644, 0.9322], ["Ta", 0.225, 0.6313, 0.8615], ["La", 0.235, 0.2417, 0.8038], ["N", 0.6778, 0.3642, 0.6522], ["La", 0.3814, 0.0406, 0.69], ["O", 0.3051, 0.6383, 0.964], ["N", 0.1673, 0.3238, 0.6483], ["La", 0.5802, 0.9216, 0.8573], ["O", 0.8392, 0.1488, 0.9621], ["O", 0.494, 0.0237, 0.8936], ["O", 0.5083, 0.3871, 0.8184], ["N", 0.0293, 0.6007, 0.8484], ["O", 0.504, 0.016, 0.9631], ["N", 0.3366, 0.6323, 0.6473], ["Ta", 0.6768, 0.5141, 0.6774], ["O", 0.2328, 0.2722, 0.7002], ["Ta", 0.3692, 0.3455, 0.7365], ["Ta", 0.191, 0.7293, 0.7475], ["O", 0.6284, 0.1203, 0.6997], ["La", 0.3236, 0.253, 0.9416], ["Ta", 0.908, 0.4186, 0.8676], ["Ta", 0.3322, 0.4743, 0.6723], ["O", 0.0104, 0.2505, 0.8141], ["O", 0.2454, 0.5322, 0.6998], ["O", 0.1057, 0.6672, 0.7091], ["O", 0.9647, 0.4865, 0.9664], ["O", 0.1718, 0.3301, 0.9635], ["O", 0.7604, 0.7085, 0.7045], ["La", 0.8481, 0.3316, 0.6859], ["O", 0.5058, 0.5022, 0.6467], ["N", 0.7099, 0.0127, 0.7999], ["La", 0.3324, 0.0782, 0.8687], ["O", 0.7701, 0.2287, 0.847], ["La", 0.6778, 0.1913, 0.9265], ["N", 0.173, 0.8334, 0.9618], ["O", 0.832, 0.7096, 0.8223], ["O", 0.512, 0.0079, 0.6462]]}, "structure_after_r2scan": {"lattice_angstrom": [[9.228, 5.328, 0.0], [-9.228, 5.328, 0.0], [0.0, 0.0, 44.839]], "sites_fractional": [["Si", 0.0064, 0.5051, 0.6129], ["Si", 0.1745, 0.8346, 0.6126], ["Si", 0.9951, 0.9978, 0.6067], ["Si", 0.1653, 0.3322, 0.6097], ["Si", 0.3361, 0.6623, 0.6098], ["Si", 0.3316, 0.1635, 0.6106], ["Si", 0.5021, 0.4997, 0.6094], ["Si", 0.6657, 0.8321, 0.611], ["Si", 0.5021, 0.0024, 0.6099], ["Si", 0.6686, 0.3377, 0.6136], ["Si", 0.8338, 0.6685, 0.6122], ["Si", 0.8278, 0.1634, 0.6123], ["C", 0.1696, 0.6668, 0.597], ["C", 0.335, 0.0003, 0.5968], ["C", 0.1653, 0.1655, 0.5959], ["C", 0.3341, 0.4963, 0.5957], ["C", 0.5003, 0.8332, 0.597], ["C", 0.5002, 0.3317, 0.5976], ["C", 0.6677, 0.667, 0.5967], ["C", 0.8293, 0.9999, 0.5959], ["C", 0.6676, 0.1706, 0.5974], ["C", 0.8372, 0.5026, 0.5988], ["C", 0.0033, 0.8326, 0.5977], ["C", 0.9973, 0.333, 0.5986], ["Si", 0.1668, 0.6666, 0.5552], ["Si", 0.3334, 0.9998, 0.555], ["Si", 0.1668, 0.1668, 0.5543], ["Si", 0.3333, 0.4991, 0.5544], ["Si", 0.5, 0.8332, 0.555], ["Si", 0.5003, 0.3325, 0.5553], ["Si", 0.667, 0.6669, 0.5549], ["Si", 0.8316, 0.0001, 0.5545], ["Si", 0.6671, 0.1681, 0.5554], ["Si", 0.8341, 0.5003, 0.556], ["Si", 0.0008, 0.8321, 0.5552], ["Si", 0.9988, 0.3332, 0.5556], ["C", 0.1667, 0.5, 0.5411], ["C", 0.3333, 0.8333, 0.5411], ["C", 0.1667, 1.0, 0.5411], ["C", 0.3333, 0.3333, 0.5411], ["C", 0.5, 0.6667, 0.5411], ["C", 0.5, 0.1667, 0.5411], ["C", 0.6667, 0.5, 0.5411], ["C", 0.8333, 0.8333, 0.5411], ["C", 0.6667, 1.0, 0.5411], ["C", 0.8333, 0.3333, 0.5411], ["C", 0.0, 0.6667, 0.5411], ["C", 0.0, 0.1667, 0.5411], ["Si", 0.1667, 0.5, 0.4989], ["Si", 0.3333, 0.8333, 0.4989], ["Si", 0.1667, 1.0, 0.4989], ["Si", 0.3333, 0.3333, 0.4989], ["Si", 0.5, 0.6667, 0.4989], ["Si", 0.5, 0.1667, 0.4989], ["Si", 0.6667, 0.5, 0.4989], ["Si", 0.8333, 0.8333, 0.4989], ["Si", 0.6667, 1.0, 0.4989], ["Si", 0.8333, 0.3333, 0.4989], ["Si", 0.0, 0.6667, 0.4989], ["Si", 0.0, 0.1667, 0.4989], ["C", 0.1667, 0.6667, 0.4848], ["C", 0.3333, 0.0, 0.4848], ["C", 0.1667, 0.1667, 0.4848], ["C", 0.3333, 0.5, 0.4848], ["C", 0.5, 0.8333, 0.4848], ["C", 0.5, 0.3333, 0.4848], ["C", 0.6667, 0.6667, 0.4848], ["C", 0.8333, 0.0, 0.4848], ["C", 0.6667, 0.1667, 0.4848], ["C", 0.8333, 0.5, 0.4848], ["C", 0.0, 0.8333, 0.4848], ["C", 0.0, 0.3333, 0.4848], ["Si", 0.1667, 0.6667, 0.4427], ["Si", 0.3333, 0.0, 0.4427], ["Si", 0.1667, 0.1667, 0.4427], ["Si", 0.3333, 0.5, 0.4427], ["Si", 0.5, 0.8333, 0.4427], ["Si", 0.5, 0.3333, 0.4427], ["Si", 0.6667, 0.6667, 0.4427], ["Si", 0.8333, 0.0, 0.4427], ["Si", 0.6667, 0.1667, 0.4427], ["Si", 0.8333, 0.5, 0.4427], ["Si", 0.0, 0.8333, 0.4427], ["Si", 0.0, 0.3333, 0.4427], ["C", 1.0, 0.5, 0.4288], ["C", 0.1667, 0.8333, 0.4288], ["C", 0.0, 0.0, 0.4288], ["C", 0.1667, 0.3333, 0.4288], ["C", 0.3333, 0.6667, 0.4288], ["C", 0.3333, 0.1667, 0.4288], ["C", 0.5, 0.5, 0.4288], ["C", 0.6667, 0.8333, 0.4288], ["C", 0.5, 1.0, 0.4288], ["C", 0.6667, 0.3333, 0.4288], ["C", 0.8333, 0.6667, 0.4288], ["C", 0.8333, 0.1667, 0.4288], ["Si", 1.0, 0.5, 0.3866], ["Si", 0.1667, 0.8333, 0.3866], ["Si", 0.0, 0.0, 0.3866], ["Si", 0.1667, 0.3333, 0.3866], ["Si", 0.3333, 0.6667, 0.3866], ["Si", 0.3333, 0.1667, 0.3866], ["Si", 0.5, 0.5, 0.3866], ["Si", 0.6667, 0.8333, 0.3866], ["Si", 0.5, 1.0, 0.3866], ["Si", 0.6667, 0.3333, 0.3866], ["Si", 0.8333, 0.6667, 0.3866], ["Si", 0.8333, 0.1667, 0.3866], ["C", 0.1667, 0.6667, 0.3725], ["C", 0.3333, 0.0, 0.3725], ["C", 0.1667, 0.1667, 0.3725], ["C", 0.3333, 0.5, 0.3725], ["C", 0.5, 0.8333, 0.3725], ["C", 0.5, 0.3333, 0.3725], ["C", 0.6667, 0.6667, 0.3725], ["C", 0.8333, 0.0, 0.3725], ["C", 0.6667, 0.1667, 0.3725], ["C", 0.8333, 0.5, 0.3725], ["C", 0.0, 0.8333, 0.3725], ["C", 0.0, 0.3333, 0.3725], ["H", 0.1667, 0.6667, 0.3486], ["H", 0.3333, 0.0, 0.3486], ["H", 0.1667, 0.1667, 0.3486], ["H", 0.3333, 0.5, 0.3486], ["H", 0.5, 0.8333, 0.3486], ["H", 0.5, 0.3333, 0.3486], ["H", 0.6667, 0.6667, 0.3486], ["H", 0.8333, 0.0, 0.3486], ["H", 0.6667, 0.1667, 0.3486], ["H", 0.8333, 0.5, 0.3486], ["H", 0.0, 0.8333, 0.3486], ["H", 0.0, 0.3333, 0.3486], ["Si", 0.9921, 0.4972, 0.0011], ["Si", 0.1665, 0.8312, 0.9992], ["Si", 0.9993, 0.9981, 0.0006], ["Si", 0.1698, 0.3359, 0.9993], ["Si", 0.326, 0.6615, 0.9997], ["Si", 0.3322, 0.1634, 0.0113], ["Si", 0.5002, 0.5037, 0.9991], ["Si", 0.6605, 0.8311, 0.9972], ["Si", 0.5032, 0.0057, 0.9992], ["Si", 0.6656, 0.3356, 0.9993], ["Si", 0.8398, 0.6725, 0.0], ["Si", 0.8366, 0.165, 0.9992], ["C", 0.1625, 0.6642, 0.0143], ["C", 0.3345, 0.9976, 0.0149], ["C", 0.1655, 0.1669, 0.0145], ["C", 0.3342, 0.5004, 0.0141], ["C", 0.496, 0.8333, 0.0125], ["C", 0.4986, 0.3342, 0.0145], ["C", 0.6676, 0.6684, 0.0127], ["C", 0.831, 0.9969, 0.0135], ["C", 0.6708, 0.1702, 0.0132], ["C", 0.8285, 0.501, 0.0147], ["C", 0.0036, 0.8361, 0.015], ["C", 0.0015, 0.3321, 0.0136], ["Si", 0.1654, 0.666, 0.0559], ["Si", 0.3334, 0.9981, 0.0574], ["Si", 0.1653, 0.1668, 0.0574], ["Si", 0.3334, 0.5007, 0.0559], ["Si", 0.4998, 0.8332, 0.0552], ["Si", 0.5009, 0.3347, 0.0572], ["Si", 0.6667, 0.6677, 0.0553], ["Si", 0.8319, 0.9983, 0.0556], ["Si", 0.6684, 0.1675, 0.0556], ["Si", 0.8324, 0.5001, 0.0562], ["Si", 0.0, 0.833, 0.0563], ["Si", 0.0005, 0.3333, 0.0557], ["C", 0.1667, 0.5, 0.0701], ["C", 0.3333, 0.8333, 0.0701], ["C", 0.1667, 1.0, 0.0701], ["C", 0.3333, 0.3333, 0.0701], ["C", 0.5, 0.6667, 0.0701], ["C", 0.5, 0.1667, 0.0701], ["C", 0.6667, 0.5, 0.0701], ["C", 0.8333, 0.8333, 0.0701], ["C", 0.6667, 1.0, 0.0701], ["C", 0.8333, 0.3333, 0.0701], ["C", 0.0, 0.6667, 0.0701], ["C", 0.0, 0.1667, 0.0701], ["Si", 0.1667, 0.5, 0.1123], ["Si", 0.3333, 0.8333, 0.1123], ["Si", 0.1667, 1.0, 0.1123], ["Si", 0.3333, 0.3333, 0.1123], ["Si", 0.5, 0.6667, 0.1123], ["Si", 0.5, 0.1667, 0.1123], ["Si", 0.6667, 0.5, 0.1123], ["Si", 0.8333, 0.8333, 0.1123], ["Si", 0.6667, 1.0, 0.1123], ["Si", 0.8333, 0.3333, 0.1123], ["Si", 0.0, 0.6667, 0.1123], ["Si", 0.0, 0.1667, 0.1123], ["C", 0.1667, 0.6667, 0.1264], ["C", 0.3333, 0.0, 0.1264], ["C", 0.1667, 0.1667, 0.1264], ["C", 0.3333, 0.5, 0.1264], ["C", 0.5, 0.8333, 0.1264], ["C", 0.5, 0.3333, 0.1264], ["C", 0.6667, 0.6667, 0.1264], ["C", 0.8333, 0.0, 0.1264], ["C", 0.6667, 0.1667, 0.1264], ["C", 0.8333, 0.5, 0.1264], ["C", 0.0, 0.8333, 0.1264], ["C", 0.0, 0.3333, 0.1264], ["Si", 0.1667, 0.6667, 0.1685], ["Si", 0.3333, 0.0, 0.1685], ["Si", 0.1667, 0.1667, 0.1685], ["Si", 0.3333, 0.5, 0.1685], ["Si", 0.5, 0.8333, 0.1685], ["Si", 0.5, 0.3333, 0.1685], ["Si", 0.6667, 0.6667, 0.1685], ["Si", 0.8333, 0.0, 0.1685], ["Si", 0.6667, 0.1667, 0.1685], ["Si", 0.8333, 0.5, 0.1685], ["Si", 0.0, 0.8333, 0.1685], ["Si", 0.0, 0.3333, 0.1685], ["C", 1.0, 0.5, 0.1824], ["C", 0.1667, 0.8333, 0.1824], ["C", 0.0, 0.0, 0.1824], ["C", 0.1667, 0.3333, 0.1824], ["C", 0.3333, 0.6667, 0.1824], ["C", 0.3333, 0.1667, 0.1824], ["C", 0.5, 0.5, 0.1824], ["C", 0.6667, 0.8333, 0.1824], ["C", 0.5, 1.0, 0.1824], ["C", 0.6667, 0.3333, 0.1824], ["C", 0.8333, 0.6667, 0.1824], ["C", 0.8333, 0.1667, 0.1824], ["Si", 1.0, 0.5, 0.2246], ["Si", 0.1667, 0.8333, 0.2246], ["Si", 0.0, 0.0, 0.2246], ["Si", 0.1667, 0.3333, 0.2246], ["Si", 0.3333, 0.6667, 0.2246], ["Si", 0.3333, 0.1667, 0.2246], ["Si", 0.5, 0.5, 0.2246], ["Si", 0.6667, 0.8333, 0.2246], ["Si", 0.5, 1.0, 0.2246], ["Si", 0.6667, 0.3333, 0.2246], ["Si", 0.8333, 0.6667, 0.2246], ["Si", 0.8333, 0.1667, 0.2246], ["C", 0.1667, 0.6667, 0.2387], ["C", 0.3333, 0.0, 0.2387], ["C", 0.1667, 0.1667, 0.2387], ["C", 0.3333, 0.5, 0.2387], ["C", 0.5, 0.8333, 0.2387], ["C", 0.5, 0.3333, 0.2387], ["C", 0.6667, 0.6667, 0.2387], ["C", 0.8333, 0.0, 0.2387], ["C", 0.6667, 0.1667, 0.2387], ["C", 0.8333, 0.5, 0.2387], ["C", 0.0, 0.8333, 0.2387], ["C", 0.0, 0.3333, 0.2387], ["H", 0.1667, 0.6667, 0.2625], ["H", 0.3333, 0.0, 0.2625], ["H", 0.1667, 0.1667, 0.2625], ["H", 0.3333, 0.5, 0.2625], ["H", 0.5, 0.8333, 0.2625], ["H", 0.5, 0.3333, 0.2625], ["H", 0.6667, 0.6667, 0.2625], ["H", 0.8333, 0.0, 0.2625], ["H", 0.6667, 0.1667, 0.2625], ["H", 0.8333, 0.5, 0.2625], ["H", 0.0, 0.8333, 0.2625], ["H", 0.0, 0.3333, 0.2625], ["Ta", 0.1498, 0.1455, 0.6663], ["O", 0.0632, 0.9193, 0.8598], ["La", 0.4153, 0.8279, 0.9301], ["N", 0.0089, 0.0068, 0.962], ["O", 0.0304, 0.5208, 0.6501], ["O", 0.2002, 0.0402, 0.9146], ["La", 0.109, 0.8218, 0.8167], ["O", 0.2017, 0.6819, 0.9042], ["O", 0.4643, 0.3375, 0.9043], ["N", 0.7932, 0.9119, 0.8514], ["O", 0.5693, 0.7326, 0.8083], ["O", 0.0345, 0.7295, 0.7669], ["N", 0.7778, 0.0478, 0.9047], ["O", 0.6401, 0.3356, 0.9634], ["O", 0.2034, 0.1953, 0.7538], ["Ta", 0.8351, 0.8463, 0.6753], ["O", 0.6974, 0.6008, 0.8759], ["N", 0.4069, 0.4926, 0.7683], ["O", 0.5001, 0.3022, 0.7487], ["O", 0.7343, 0.3135, 0.7863], ["Ta", 0.2185, 0.6905, 0.6726], ["O", 0.4997, 0.4907, 0.9631], ["N", 0.3071, 0.1455, 0.6489], ["N", 0.649, 0.8352, 0.9586], ["O", 0.7632, 0.4655, 0.7067], ["Ta", 0.7864, 0.8758, 0.8036], ["O", 0.3671, 0.8219, 0.7811], ["La", 0.7051, 0.5521, 0.9274], ["O", 0.2393, 0.2466, 0.8578], ["N", 0.282, 0.9502, 0.7389], ["La", 0.4547, 0.4948, 0.8613], ["N", 0.285, 0.5548, 0.8278], ["O", 0.4881, 0.473, 0.7005], ["O", 0.3149, 0.0715, 0.8119], ["O", 0.8673, 0.6956, 0.9641], ["N", 0.0751, 0.4099, 0.8786], ["Ta", 0.8218, 0.2255, 0.8077], ["Ta", 0.0552, 0.8866, 0.9383], ["Ta", 0.6256, 0.9633, 0.6762], ["O", 0.0375, 0.9729, 0.6942], ["N", 0.8788, 0.8361, 0.9113], ["O", 0.4353, 0.7058, 0.88], ["O", 0.9809, 0.0001, 0.6433], ["O", 0.3109, 0.8398, 0.8478], ["N", 0.6729, 0.8432, 0.6495], ["O", 0.9942, 0.0002, 0.7978], ["O", 0.8085, 0.1511, 0.6491], ["N", 0.8415, 0.4366, 0.9059], ["La", 0.9994, 0.1517, 0.8663], ["O", 0.7802, 0.9745, 0.6996], ["N", 0.8214, 0.6798, 0.6506], ["Ta", 0.8566, 0.7891, 0.8661], ["O", 0.779, 0.7851, 0.7673], ["O", 0.4243, 0.8388, 0.6914], ["La", 0.6622, 0.5185, 0.7841], ["N", 0.1996, 0.8272, 0.6506], ["Ta", 0.8191, 0.9671, 0.9379], ["La", 0.0222, 0.9384, 0.7456], ["O", 0.1989, 0.574, 0.7647], ["La", 0.4715, 0.08, 0.7747], ["Ta", 0.369, 0.6364, 0.7909], ["La", 0.0989, 0.4662, 0.9323], ["Ta", 0.2244, 0.6435, 0.8622], ["La", 0.2367, 0.2595, 0.804], ["N", 0.6762, 0.3637, 0.6519], ["La", 0.391, 0.0533, 0.6899], ["O", 0.3058, 0.6416, 0.9637], ["N", 0.1667, 0.3226, 0.6484], ["La", 0.582, 0.9344, 0.8574], ["O", 0.8409, 0.1508, 0.9625], ["O", 0.4965, 0.0395, 0.8944], ["O", 0.5023, 0.4025, 0.8201], ["N", 0.0288, 0.6104, 0.8489], ["O", 0.5017, 0.026, 0.9634], ["N", 0.3341, 0.6313, 0.6475], ["Ta", 0.676, 0.5145, 0.6767], ["O", 0.2425, 0.2652, 0.6995], ["Ta", 0.3702, 0.3593, 0.7368], ["Ta", 0.1957, 0.7421, 0.7478], ["O", 0.6325, 0.1244, 0.6998], ["La", 0.3484, 0.2477, 0.9449], ["Ta", 0.9117, 0.427, 0.8684], ["Ta", 0.3318, 0.4755, 0.672], ["O", 0.0118, 0.2676, 0.8142], ["O", 0.2489, 0.5273, 0.7011], ["O", 0.1127, 0.6694, 0.7097], ["O", 0.9616, 0.4796, 0.966], ["O", 0.1807, 0.3267, 0.963], ["O", 0.7537, 0.7079, 0.704], ["La", 0.8519, 0.337, 0.6852], ["O", 0.5055, 0.502, 0.6464], ["N", 0.7143, 0.0273, 0.8006], ["La", 0.3303, 0.0885, 0.8686], ["O", 0.7737, 0.2335, 0.8489], ["La", 0.6878, 0.1983, 0.9268], ["N", 0.1797, 0.846, 0.9617], ["O", 0.8345, 0.7216, 0.822], ["O", 0.513, 0.0093, 0.6462]]}, "definitions": "The barrier for holes is the channel's valence edge less the insulator's, and that for electrons is the insulator's conduction edge less the channel's. By our own rule, the glass's valence edge passes over one filled level for every 20 anions, which in oxides usually puts it 0.2 to 0.7 eV under the highest, and with nitrogen can put it further. Its conduction edge passes over up to as many empty levels that are spread over fewer than ten atoms.", "run_times": ["r²SCAN and HSE06 on the channel's crystal (8 atoms): 8 s on 16 vCPUs (Intel Xeon).", "melt, quench and vibrations of the glass with PET-MAD, 6 runs (93 atoms): 2,244 to 2,349 s each on 4 vCPUs (AMD EPYC).", "r²SCAN relaxation of the glass in the DFT code, 6 runs (93 atoms): 164 to 508 s each on 16 vCPUs (AMD EPYC, Intel Xeon).", "levels of the glass in the DFT code, once with HSE06 and twice with dielectric-dependent PBE0, 6 runs (93 atoms): 208 to 1,402 s each on 16 vCPUs (AMD EPYC, Intel Xeon).", "melt and quench of the insulator on the channel with PET-MAD, 10 runs (266 atoms): 954 to 1,816 s each on 16 vCPUs (AMD EPYC).", "r²SCAN relaxation of the stack in the DFT code, 10 runs (362 atoms): 222 to 765 s each on 16 vCPUs (Intel Xeon)."]}